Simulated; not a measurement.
{"formula": "RuSbO4", "space_group": "P2/c", "property": "relaxed structure and formation energy", "method": {"name": "r²SCAN", "program": "dft", "known_error": "On oxides and halides in our tests, it missed measured formation enthalpies by 0.07 eV per atom and volumes by 1% on average. Its competing phases and elements may have used any of our builds. Put on one zero, their energies agreed within 0.13 meV per atom in nine of ten, but about one magnetic run in fifty ended in another state."}, "notes": ["A learned potential took the relaxation's first steps, and DFT finished it. No distortion of lower symmetry was looked for, except any that an order of spins or orbitals brings, so the crystal may be unstable against one.", "The values with spin–orbit coupling rest on a further run, with no atom moved and the spins started along c. All the others leave it out.", "The hull is built from a list of measured and predicted phases of these elements, in the same method. Most of those were relaxed by a learned potential and then loosely by DFT, which in a few left the potential's cell as it was.", "In our tests the cohesive energies of 22 transition metals missed by 0.4 eV per atom on average, and a compound carries its elements' errors in proportion.", "A label such as O1 counts that element's sites, in the structure's order.", "The formation energy is relative to hcp Ru, rhombohedral Sb and O₂ molecules.", "Its gap is called direct or indirect in the zone of the magnetic cell, which is twice as large as the crystal's primitive cell and folds its bands.", "The magnetic orders were compared without spin–orbit coupling, which is strong on Ru, and can change which is lowest.", "r²SCAN can choose the wrong magnetic order, or give one to a crystal that really has none."], "caution": "Some of these results are doubtful; see the notes after them.", "structure": {"cell": {"a": 4.596, "b": 5.641, "c": 5.171, "beta": 90.18}, "sites": [["Ru", "2e", 0, 0.1438, 0.25], ["Sb", "2f", 0.5, 0.6599, 0.25], ["O", "4g", 0.2404, 0.1082, 0.5815], ["O", "4g", 0.2718, 0.3903, 0.0771]], "relaxed_in": "r²SCAN", "before_relaxation": {"source": "a calculated one from the Open Quantum Materials Database", "space_group": "P2/c", "cell": {"a": 4.661, "b": 5.645, "c": 5.169, "beta": 90.04}, "sites": [["Ru", "2e", 0, 0.1473, 0.25], ["Sb", "2f", 0.5, 0.6632, 0.25], ["O", "4g", 0.2396, 0.1033, 0.5755], ["O", "4g", 0.2668, 0.3927, 0.078]]}}, "values": {"formation_energy_eV_per_atom": -1.275, "energy_above_hull_meV_per_atom": 79, "cohesive_energy_eV_per_atom": 4.64, "band_gap_eV": 0.37, "gap_is_direct": false, "least_direct_gap_eV": 0.38, "density_g_per_cm3": 7.1, "volume_Å3_per_atom": 11.17, "magnetic_order": "antiferromagnetic", "kind_of_order_is_decided_in_this_method": true, "net_moment_μB_per_formula_unit": 0.0, "formation_energy_with_spin_orbit_eV_per_atom": -1.27, "band_gap_with_spin_orbit_eV": 0.36, "dimensions_of_bonding": 3, "is_polar": false, "nearest_neighbours_Å": {"Sb–O": 1.97, "Ru–O": 2.0}, "neighbours": {"Ru": "6 O (2 at 2.00, 2 at 2.05 and 2 at 2.07 Å) [RuO₆ octahedron, angles 82 to 96°]", "Sb": "6 O (2 at 1.97, 2 at 2.01 and 2 at 2.05 Å) [SbO₆ octahedron, angles 78 to 99°]", "O1": "1 Sb at 1.97 Å and 2 Ru at 2.00 and 2.05 Å", "O2": "2 Sb at 2.01 and 2.05 Å and 1 Ru at 2.07 Å"}, "shortest_distances_of_other_pairs_Å": {"Ru–Ru": 3.05, "Sb–Sb": 3.15, "Ru–Sb": 3.57}, "lowest_mixture_of_other_formulas": [{"formula": "RuO2", "space_group": "P4_2/mnm", "share_of_atoms": 0.5, "formation_energy_eV_per_atom": -1.193, "structure_is_from": "the Materials Project"}, {"formula": "SbO2", "space_group": "C2/c", "share_of_atoms": 0.5, "formation_energy_eV_per_atom": -1.499, "structure_is_from": "the Materials Project"}], "energy_above_that_mixture_meV_per_atom": 71}, "notes_on_the_results": {"notes": ["Through its 6 O, Ru shares edges with 2 Ru, and corners with 8 Sb. Through its 6 O, Sb shares edges with 2 Sb, and corners with 8 Ru.", "The crystal lies 79 meV per atom above another structure of this formula, one from Alexandria in space group I4_1md. That structure has a formation energy of −1.354 eV per atom and 11.3 Å³ per atom, and is listed with 12 atoms in its primitive cell. On its own mesh of k-points, that structure's gap is 0.4 eV in r²SCAN (a full calculation may find another magnetic order, and a gap that differs by about 1 eV).", "In its magnetic order, a distortion strains the crystal by up to 1.0% and shifts atoms by up to 0.03 Å, which is averaged out in the structure that is given.", "Spin–orbit coupling changes the gap by at most a third, and on average narrows the direct gaps by under a third of the least one, so the bands are taken not to be inverted by it.", "Without a U, the gap in r²SCAN of a compound with moments on an open d shell can be several times too narrow."]}, "run_times": {"relaxation_and_ground_state": ["The learned potential PET-MAD, first guess at the structure, which DFT may not use (12 atoms): 14 s on 4 vCPUs (AMD EPYC).", "r²SCAN single point, 9 runs (12 atoms): from 13 s (144 k-points, light settings) to 32 s (144 k-points, spin-polarised, light settings) on 4 vCPUs (Intel Xeon), summing to 2.8 min.", "r²SCAN single point, 20 runs (spin-polarised): from 4 s (24 atoms, 80 k-points, light settings) to 48 s (24 atoms, 192 k-points) on 16 vCPUs, summing to 6.1 min.", "r²SCAN relaxation, 7 runs (spin-polarised): from 11 s (24 atoms, 72 k-points, 7 steps) to 47 s (24 atoms, 80 k-points, 8 steps) on 16 vCPUs, summing to 3.4 min.", "r²SCAN single point with band energies, 4 runs (24 atoms, spin-polarised): from 14 s (48 k-points, bands at 12 k-points) to 1.8 min (192 k-points, bands at 245 k-points) on 16 vCPUs (Intel Xeon), summing to 4.0 min.", "r²SCAN+SOC single point with band energies, 2 runs (24 atoms, 48 k-points): 70 s (with a search for the band edges over many further k-points) and 80 s (bands at 12 k-points) on 16 vCPUs (Intel Xeon).", "Together these used 4.4 vCPU-hours."]}}